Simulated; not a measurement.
{"formula": "Cs2Zn3O4", "space_group": "Ibam", "property": "band gap", "method": {"name": "HSE06, without phonons or spin–orbit coupling, but for the values that name the coupling", "program": "dft", "known_error": "In our tests on 31 oxides and halides of Zn, Cd, Ga, In, Ge, Sn or Sb, HSE06's gap was nearly always narrower than the measured one, by 0.55 eV on average."}, "values": {"band_gap_eV": 3.72, "gap_type": "direct", "valence_top_at": "Γ", "conduction_bottom_at": "Γ", "least_direct_gap_eV": 3.72, "band_gap_with_spin_orbit_eV": 3.72}, "structure": {"cell": {"a": 5.231, "b": 9.681, "c": 12.172}, "sites": [["Cs", "8j", 0.2495, 0.3778, 0], ["Zn", "4a", 0, 0, 0.25], ["Zn", "8g", 0, 0.2913, 0.25], ["O", "16k", 0.2094, 0.1389, 0.1681]], "relaxed_in": "r²SCAN", "starting_structure": "a calculated one from the Open Quantum Materials Database"}, "ground_state": {"method": "r²SCAN", "program": "dft", "energy_above_hull_meV_per_atom": 0, "band_gap_eV": 2.67, "magnetic_order": "none"}, "notes_on_the_results": {"notes": ["Spin–orbit coupling doesn't change the gap in r²SCAN on this structure, and so is taken not to change HSE06's."]}, "run_times": {"this_property": ["HSE06 single point with band energies (18 atoms, 45 k-points, bands at 5 k-points): 24 s on 16 vCPUs (Intel Xeon 6975P-C).", "r²SCAN+SOC single point with band energies (18 atoms, 45 k-points, with a search for the band edges over many further k-points): 10 s on 16 vCPUs (AMD EPYC).", "Together these used 9.1 vCPU-minutes.", "Of these, the runs added for a study of the band edges with spin–orbit coupling (methods run: r²SCAN+SOC) used 2.7 vCPU-minutes.", "A calculation may also rest on runs that weren't added for it."]}}